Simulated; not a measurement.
{"formula": "Cu2In2Te3S", "space_group": "C2", "property": "point defect", "of": {"defect": "Te on S's site"}, "method": {"name": "HSE06 supercell at one k-point, with the atoms held where r²SCAN+rVV10 left them after a search in PBEsol, and corrected for its size", "program": "VASP 6.6.1, with our DFT code for the band gap and the permittivities, and pydefect 0.10.1 for the correction", "known_error": "This sort of defect wasn't checked systematically, but donors' levels deeper than 0.1 eV were 0.3 eV from measured ones on average, and anion vacancies' 0.5 eV."}, "notes": ["An electron that might trap itself beside it wasn't sought. Only the nearest neighbours are listed, so longer bonds may be left out.", "The remaining notes are on the crystal's structure and ground state.", "r²SCAN+rVV10 puts Cu's and Ag's filled d levels too high, so such a compound's gap is typically 0.6 to 1.1 eV too narrow, and can close.", "With spin–orbit coupling a gap in r²SCAN+rVV10 is usually too narrow, so it needn't be nearer the real one than the gap without."], "caution": "Some of these results are doubtful; see the notes after them.", "values": {"host_band_gap_eV": 0.99, "stable_charges": [0], "transition_levels": []}, "structure": {"cell": {"a": 13.473, "b": 6.014, "c": 6.04, "beta": 116.6}, "sites": [["Cu", "4c", 0.1131, 0, 0.8351], ["In", "4c", 0.1203, 0.4564, 0.3844], ["Te", "2a", 0, 0.759, 0], ["Te", "4c", 0.2492, 0.7257, 0.7884], ["S", "2b", 0, 0.2036, 0.5]], "relaxed_in": "r²SCAN+rVV10", "starting_structure": "a calculated one from the Open Quantum Materials Database"}, "ground_state": {"method": "r²SCAN+rVV10", "program": "our DFT code", "energy_above_hull_meV_per_atom": 20, "magnetic_order": "none"}, "notes_on_the_results": {"notes": ["Charges from +2 to −2 were calculated, in a supercell of 48 atoms whose images lie 11.3 Å apart. There, at one mean-value k-point, away from Γ, VASP relaxed 15 defect structures with PBEsol, and then, with r²SCAN+rVV10, the best at each charge that the defect held. A relaxation stops, often at its first step in the second functional, once it is predicted to gain under 4 meV more in the first or 8 meV in the second, and that gain is counted. One that runs out of steps may have up to 50 meV left. The size correction (after Kumagai and Oba) uses a static permittivity of 12.5 to 13.7 by axis, from our DFT code's perturbation theory with r²SCAN. That functional gives this crystal a direct gap of only 0.45 eV, so the permittivity is a rough one, from a coarse k-mesh that avoids the points of high symmetry.", "VASP then ran HSE06 on one of the defect's structures and on the perfect cell, with the atoms held. Those are the states that were stable in r²SCAN or might become so, and the hybrid hasn't tested any other charge. The valence-band top is the perfect cell's highest level, moved by r²SCAN's step from its k-point to the true top, and the gap of 1.0 eV is HSE06's by our DFT code. These values leave out spin–orbit coupling, which narrows the ground state's gap by 0.12 eV.", "The defect is neutral at every Fermi level, with no level found in the gap. No positive state was found to be stable in the gap. No negative state was found to be stable in the gap.", "Counting from the valence-band top, the study from r²SCAN+rVV10's energies, in the same gap, has no level in the gap.", "At a charge of 0, it has 2 Cu at 2.54 Å and 2 In at 2.77 Å, where S had 2 Cu at 2.27 Å and 2 In at 2.54 Å."]}, "run_times": {"this_property": ["Our DFT code, r²SCAN single point, 2 runs (8 atoms): 14 s (50 k-points) and 20 s (200 k-points) on 4 vCPUs.", "Our DFT code, r²SCAN single point with band energies, 3 runs (8 atoms): from 10 s (5×5×5 k-mesh, bands at 4 k-points) to 40 s (96 k-points, bands at 194 k-points) on 4 vCPUs, summing to 67 s.", "Our DFT code, HSE06 single point with band energies (8 atoms, 75 k-points, bands at 1 k-point): 2.0 min on 16 vCPUs (Intel Xeon).", "Our DFT code, HSE06 single point (8 atoms, 75 k-points): 62 s on 16 vCPUs (AMD EPYC).", "Our DFT code, r²SCAN DFPT permittivity and Born charges with their ground state (8 atoms, 48 k-points): 6.6 min on 4 vCPUs (AMD EPYC 9R45).", "Our DFT code, r²SCAN DFPT Γ-point phonons with their ground state (8 atoms, 48 k-points): 29 min on 4 vCPUs (AMD EPYC 9R45).", "pydefect, finite-size charge corrections, 12 runs: 2 to 3 s each on 4 vCPUs (AMD EPYC), summing to 27 s.", "Its runs, timed or not, include those on the perfect crystal, and the semilocal search for the defect's structures."]}}